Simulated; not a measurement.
{"formula": "NaGaSiSe4", "space_group": "Cmcm", "property": "relaxed structure and formation energy", "method": {"name": "r²SCAN+rVV10", "program": "dft"}, "notes": ["A learned potential took the relaxation's first steps, and DFT finished it. No distortion of lower symmetry was looked for, except any that an order of spins or orbitals brings, so the crystal may be unstable against one.", "The hull is built from a list of measured and predicted phases of these elements, in the same method. Most of those were relaxed by a learned potential and then loosely by DFT, which in a few left the potential's cell as it was.", "A label such as Se1 counts that element's sites, in the structure's order.", "The formation energy is relative to bcc Na, α-Ga, diamond Si and trigonal Se.", "Our list of phases has no other structure of this formula, so none was compared.", "The gap in r²SCAN+rVV10 is typically 20 to 30% too narrow, by our tests."], "structure": {"cell": {"a": 8, "b": 11.865, "c": 7.463}, "sites": [["Na", "4a", 0, 0, 0], ["Ga", "4c", 0, 0.3677, 0.25], ["Si", "4c", 0, 0.6338, 0.25], ["Se", "8f", 0, 0.2471, 0.5107], ["Se", "8g", 0.2176, 0.5092, 0.25]], "relaxed_in": "r²SCAN+rVV10", "before_relaxation": {"source": "a calculated one from the Alexandria database", "space_group": "Cmcm", "cell": {"a": 8.216, "b": 12.186, "c": 7.565}, "sites": [["Na", "4a", 0, 0, 0], ["Ga", "4c", 0, 0.37, 0.25], ["Si", "4c", 0, 0.6319, 0.25], ["Se", "8f", 0, 0.2508, 0.5114], ["Se", "8g", 0.2145, 0.5096, 0.25]]}}, "values": {"formation_energy_eV_per_atom": -0.758, "energy_above_hull_meV_per_atom": 46, "cohesive_energy_eV_per_atom": 3.59, "band_gap_eV": 1.42, "gap_is_direct": false, "least_direct_gap_eV": 1.47, "density_g_per_cm3": 4.09, "volume_Å3_per_atom": 25.3, "magnetic_order": "none", "dimensions_of_bonding": 3, "is_polar": false, "nearest_neighbours_Å": {"Si–Se": 2.28, "Ga–Se": 2.41, "Na–Se": 2.93}, "neighbours": {"Na": "6 Se at 2.93 Å [NaSe₆ octahedron, angles 79 to 101°]", "Ga": "4 Se (2 at 2.41 and 2 at 2.42 Å) [GaSe₄ tetrahedron, angles 92 to 114°]", "Si": "4 Se at 2.28 Å [SiSe₄ tetrahedron, angles 99 to 114°]", "Se1": "1 Si at 2.28 Å, 1 Ga at 2.41 Å (Si–Se–Ga 105°) and 1 Na at 2.93 Å", "Se2": "1 Si at 2.28 Å, 1 Ga at 2.42 Å (Si–Se–Ga 84°) and 2 Na at 2.93 Å"}, "shortest_distances_of_other_pairs_Å": {"Ga–Si": 3.16, "Na–Na": 3.73}, "lowest_mixture_of_other_formulas": [{"formula": "NaGa3Se5", "space_group": "R32", "share_of_atoms": 0.429, "formation_energy_eV_per_atom": -0.862, "structure_is_by_analogy": true}, {"formula": "Na2Si2Se5", "space_group": "Cmcm", "share_of_atoms": 0.429, "formation_energy_eV_per_atom": -0.847, "structure_is_from": "the Materials Project"}, {"formula": "SiSe2", "space_group": "P2_1/c", "share_of_atoms": 0.143, "formation_energy_eV_per_atom": -0.504, "structure_is_by_analogy": true}], "energy_above_that_mixture_meV_per_atom": 46}, "notes_on_the_results": {"notes": ["Through its 6 Se, Na shares edges with 2 Na, and corners with 6 Ga and 6 Si. Through its 4 Se, Ga shares an edge with 1 Si, and corners with 6 Na and 2 Si. Through its 4 Se, Si shares an edge with 1 Ga, and corners with 6 Na and 2 Ga.", "The SiSe₂ in the mixture lies 15 meV per atom below a measured form, which is in space group Ibam (COD 2107125).", "No moments survive from a start with parallel spins.", "The band gap is indirect, from the zone-boundary point k = (0, 1, 0) to Γ. The least direct gap lies at Γ. Here k is in the reciprocal axes of the conventional cell."], "on_the_method": {"known_error": "On compounds with a large volume per atom in our tests, it missed measured formation enthalpies by 0.06 eV per atom and volumes by 1.7% on average. Its competing phases and elements may have used any of our builds. Put on one zero, their energies agreed within 0.13 meV per atom in nine of ten, but about one magnetic run in fifty ended in another state."}}, "run_times": {"relaxation_and_ground_state": ["The learned potential PET-MAD, first guess at the structure, which DFT may not use (14 atoms): 18 s on 4 vCPUs (AMD EPYC).", "r²SCAN+rVV10 single point, 2 runs (14 atoms): 26 s (36 k-points, spin-polarised) and 30 s (128 k-points) on 4 vCPUs (Intel Xeon).", "r²SCAN+rVV10 relaxation (14 atoms, 36 k-points, 7 steps): 14 s on 16 vCPUs (Intel Xeon).", "r²SCAN+rVV10 single point with band energies (14 atoms, 36 k-points, bands at 52 k-points): 11 s on 16 vCPUs (Intel Xeon).", "r²SCAN+rVV10 single point with band energies, 2 runs (14 atoms, 36 k-points): 15 s (bands at 11 k-points) and 21 s (bands at 15 k-points) on 4 vCPUs (Intel Xeon).", "Together these used 14 vCPU-minutes."]}}